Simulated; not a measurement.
{"formula": "Rb2TlGe2Cl7", "space_group": "C2/m", "property": "band gap", "method": {"name": "HSE06, without phonons or spin–orbit coupling, but for the values that name the coupling", "program": "dft", "known_error": "In our tests on 31 oxides and halides of Zn, Cd, Ga, In, Ge, Sn or Sb, HSE06's gap was nearly always narrower than the measured one, by 0.55 eV on average."}, "notes": ["The change that spin–orbit coupling makes to the gap is from HSE06 made self-consistent with it.", "If this is a halide perovskite, its gap with the coupling is far too narrow: in our tests by 0.5 eV with germanium, and in static cubic cells by 1.1 to 2.1 with tin and 1.5 with lead.", "Coordinates of k are in the reciprocal axes of the conventional cell."], "values": {"band_gap_eV": 2.23, "gap_type": "indirect, but nearly direct", "valence_top_at": "zone-boundary point k = (0, 1, 0)", "conduction_bottom_at": "zone-boundary point k = (1, 0, −0.5)", "least_direct_gap_eV": 2.25, "least_direct_gap_at": "zone-boundary point k = (1, 0, −0.5)", "band_gap_with_spin_orbit_eV": 2.18, "least_direct_gap_with_spin_orbit_eV": 2.2}, "structure": {"cell": {"a": 7.37, "b": 7.37, "c": 13.62, "beta": 104.35}, "sites": [["Rb", "4i", 0.1745, 0, 0.3595], ["Tl", "2a", 0, 0, 0], ["Ge", "4i", 0.3928, 0, 0.8004], ["Cl", "2b", 0, 0.5, 0], ["Cl", "4i", 0.291, 0, 0.6029], ["Cl", "8j", 0.1714, 0.2366, 0.8108]], "relaxed_in": "r²SCAN+rVV10", "starting_structure": "a calculated one from the Alexandria database"}, "ground_state": {"method": "r²SCAN+rVV10", "program": "dft", "energy_above_hull_meV_per_atom": 58, "band_gap_eV": 1.78, "band_gap_with_spin_orbit_eV": 1.73, "magnetic_order": "none"}, "notes_on_the_results": {"notes": ["At their nearest, the two edges' k-points lie 0.24 Å⁻¹ apart."]}, "run_times": {"this_property": ["HSE06 single point with band energies, 2 runs (12 atoms, bands at 2 k-points): 10 s (15 k-points) and 16 s (30 k-points) on 16 vCPUs.", "HSE06+SOC single point with band energies (12 atoms, 15 k-points, bands at 2 k-points): 71 s on 16 vCPUs (AMD EPYC).", "Together these used 26 vCPU-minutes."]}}